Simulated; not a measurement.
{"formula": "Y2Cu2O2SeS", "space_group": "P4mm", "property": "large polarons", "method": {"name": "r²SCAN, by Fröhlich's model and Feynman's solution of it, from the band masses, the Born charges and the vibrations at Γ", "program": "dft", "known_error": "In our tests on six simple semiconductors and halides, the electrons' coupling lay within 20% of the value that follows from measurements in five (listed by Devreese, arXiv:cond-mat/0004497) and was half of it in CuCl (whose measured phonon we took from memory), and holes, edges of d or f bands and compounds of Pb, Bi or Po weren't tested."}, "notes": ["Spin–orbit coupling is left out. Where an edge is made of the levels of Se, other than s levels, it can change that carrier's mass severalfold, and the other values change with the mass.", "Masses are in electron masses, at the polar phonons' energy from each band edge, and α is the Fröhlich coupling. The model leaves out short-range forces, which can trap a carrier whatever its α.", "The remaining notes are on the crystal's structure and ground state.", "r²SCAN puts Cu's and Ag's filled d levels too high, so such a compound's gap is typically 0.6 to 1.1 eV too narrow, and can close."], "structure": {"cell": {"a": 3.842, "c": 8.544}, "sites": [["Y", "1a", 0, 0, 0], ["Y", "1b", 0.5, 0.5, 0.2635], ["Cu", "2c", 0.5, 0, 0.6544], ["O", "2c", 0.5, 0, 0.1316], ["Se", "1a", 0, 0, 0.46], ["S", "1b", 0.5, 0.5, 0.8146]], "relaxed_in": "r²SCAN", "starting_structure": "a calculated one from the Open Quantum Materials Database"}, "values": {"electron_frohlich_coupling": 1.18, "electron_polaron_binding_meV": 44, "electron_polaron_mass_m_e": 0.43, "hole_frohlich_coupling": 2.13, "hole_polaron_binding_meV": 82, "hole_polaron_mass_m_e": 1.5, "mean_longitudinal_polar_phonon_meV": 37}, "ground_state": {"method": "r²SCAN", "program": "dft", "energy_above_hull_meV_per_atom": 42, "magnetic_order": "none"}, "notes_on_the_results": {"notes": ["ε∞ is 6.73 and ε₀ is 20.1, and 1/ε∞ − 1/ε₀, as a mean over directions, is 0.0979. The longitudinal polar modes that screen most lie between 16 and 70 meV. One mean stands for them only roughly.", "Electrons, at Γ: the conductivity mass is 0.35, and α uses ⟨√m⟩² = 0.35. Summed over the polar modes, α is 1.18, and with a mean phonon of 37 meV the length √(ħ/2mω) is 17.0 Å. The polaron is bound by 44.3 meV, and its mass is 0.43.", "Holes, at Γ: the conductivity mass is 0.93, and α uses ⟨√m⟩² = 1.2, over 2 bands. Summed over the polar modes, α is 2.13, and with a mean phonon of 37 meV the length √(ħ/2mω) is 9.3 Å. The polaron is bound by 81.9 meV, and its mass is 1.5. With the band's anisotropy, the coupling is taken to add to the polaron's mass as α = 2.57 would in a round band. The bands' mixing, which is left out, would make the polaron heavier. By direction and band, the masses run from about 0.32 to 4.6 or more, so one mass stands for them only roughly."]}, "run_times": {"this_property": ["r²SCAN DFPT Γ-point phonons, permittivity and Born charges with their ground state (8 atoms, 128 k-points, further k-points of its own for the field's response): 32 s on 16 vCPUs (AMD EPYC).", "r²SCAN single point with band energies (8 atoms, 72 k-points, bands at 49 k-points): 10 s on 4 vCPUs (AMD EPYC).", "Together these used 9.2 vCPU-minutes."]}}